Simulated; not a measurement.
{"formula": "HoAuGe", "space_group": "P6_3mc", "property": "optical response and colour of a metal", "method": {"name": "r²SCAN", "program": "our DFT code", "known_error": "In our tests on 21 metals, its reflectance near 633 nm missed the measured one by 4 percentage points in the median, but by 19 to 28 in copper, TiN and AuAl₂, and in an earlier test by 38 in VN."}, "notes": ["The spectrum is that of independent particles, without local fields or spin–orbit coupling. The free electrons' damping isn't calculated, but taken as 0.1 eV. The transitions between bands are smeared by 0.1 eV, and their lifetimes, which would smooth peaks and dips, are left out.", "A reflectance is a flat surface's at normal incidence, and the colour is that of its mirror reflection in daylight. They and ε are means over polarisations. The film is free-standing and has that mean ε, and the sunlight is AM1.5G. The sphere is far smaller than the wavelength, and a value for a range is a mean over photon energy.", "r²SCAN puts the filled d bands of Au too high, so any transitions from them begin too low, in a true metal by some tenths of an eV. The 4f electrons of Ho are held in the core, so every transition from or to them is missing.", "The remaining notes are on the crystal's structure and ground state.", "Ho is calculated as trivalent, with its 4f electrons held in the core, so their moment and levels are left out. Its PAW file is pslibrary's, regenerated with an added f projector that was set by agreement with VASP.", "The ground state's values with spin–orbit coupling are our DFT code's without it, plus the changes that VASP finds in r²SCAN, since our DFT code can't add it with our PAW files that hold 4f electrons in the core."], "caution": "Some of these results are doubtful; see the notes after them.", "structure": {"cell": {"a": 4.416, "c": 7.282}, "sites": [["Ho", "2a", 0, 0, 0], ["Au", "2b", "1/3", "2/3", 0.2083], ["Ge", "2b", "1/3", "2/3", 0.7927]], "relaxed_in": "r²SCAN", "starting_structure": "a measured one from the Crystallography Open Database"}, "values": {"unscreened_plasma_energy_of_free_electrons_eV": null, "polarisation_of_plasmon_and_onset": "none, as they are those of the mean ε", "lowest_plasmon_eV": null, "interband_onset_eV": null, "reflectance_percent": {"450 nm": 61, "550 nm": 61, "633 nm": 56, "650 nm": 55}, "permittivity_at_633_nm": {"ε1": 24, "ε2": 30}, "interband_ε2": {"0.5 eV": 13, "0.75 eV": 14, "1 eV": 11, "1.25 eV": 13, "1.5 eV": 16, "2 eV": 31, "3 eV": 13, "5 eV": 9.9}, "colour_CIELAB": {"L*": 82, "a*": -3, "b*": -1, "C*": 4}, "sunlight_absorbed_by_an_opaque_piece_percent": 47, "daylight_through_a_10_nm_film_percent": 11, "width_of_hyperbolic_range_eV": 0.0, "absorption_of_a_small_sphere_in_water_um2_per_um3": {"400 to 700 nm": 10, "700 to 1350 nm": 2.0}, "mean_interband_ε2_from_800_to_2500_nm": 14}, "ground_state": {"method": "r²SCAN", "program": "our DFT code", "energy_above_hull_meV_per_atom": 0, "magnetic_order_without_4f_moments": "none"}, "notes_on_the_results": {"notes": ["In this method it is a semimetal, whose few free carriers depend on how the Fermi level is smeared. Their plasma energy comes out about 1.2 eV (1.4 across c and 0.8 along c), which is too rough to count as a value, and the plasmon gets none either.", "Up to 8 eV, the mean ε₂ of the transitions between bands has local peaks of 17 at 0.6 eV and 39 at 2.2 eV. It is already over 1 at 0.3 eV, the lowest energy that is looked at, so no onset is given.", "At 633 nm, depending on the polarisation, it reflects 55% across c and 58% along c, a contrast of 3 points.", "The absorption of a small sphere of it in water has no strong, clear peak between 0.5 and 5 eV, but rises to 54 μm² per μm³ by 5 eV. The sphere's plasmon needs ε₁ near −3.5 and a small ε₂.", "From 3.03 eV to 4.32 eV, ε₁ is negative for one polarisation and positive for another, and that is the widest of several such stretches. But to count as hyperbolic it has to be larger in size than ε₂ in both, and no such range is 0.05 eV wide. Within that stretch it comes nearest at 3.53 eV, where ε is 3.1 + 13i across c and −1.8 + 7.3i along c.", "The remaining notes are on the crystal's structure and ground state.", "Learned potentials relaxed some other structures of this formula and put them higher, and DFT didn't calculate them, so one may still be lower."]}, "run_times": {"this_property": ["Our DFT code, r²SCAN single point with independent-particle optics (6 atoms, 600 k-points, 46 empty bands): 22 min on 4 vCPUs (AMD EPYC)."]}}